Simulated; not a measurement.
{"property": "core-level binding energies and their shifts (XPS)", "surface": "dried amorphous SiO₂, with strained, exposed Si and 1.4 free OH per nm²", "species": "GaEt3 (triethylgallium), after a reaction on the surface. It is split into C4H10Ga (bonded to the surface's O) and C2H5 (bonded to the surface's Si). Within the adsorbate 1 Ga–C bond opened. Within the slab 1 Si–O bond opened.", "series": ["Core levels of the products of the adsorption of GaEt3 on amorphous SiO₂, changing how the surface is ended"], "slab": "The slab was cut from a glass that the learned potential PET-MAD-S 1.6 quenched from the melt, and that r²SCAN+rVV10 relaxed to zero stress. Its lower part is held, and the cut bonds there are capped with H or OH. That potential chose which silanols to condense, and annealed the top, and r²SCAN+rVV10 then chose among several forms. Here its cell has 58 O, 29 Si, 23 H, Ga and 6 C in all, on 1.45 nm², which makes 0.69 of the added species per nm². This is one patch of 1.5 nm² of one glass, whose sites differ from each other and from other patches'. It has strained small rings, and hollows about 5 Å deep. Its two silanols are a vicinal pair, with no hydrogen bond. One top Si is strongly flattened, and may be unusually reactive. The clean face is metastable, as a rearranged form of a slab of 95 atoms lies about 2.4 eV lower in r²SCAN+rVV10.", "definition": "A binding energy is the energy that takes one electron out of that atom's core shell, with the other electrons relaxed and the nuclei held, as in the main line of an X-ray photoelectron spectrum (XPS). It counts from the clean face's vacuum level, with the substrate's own lines held where they are on the clean face, as spectra are aligned in practice. A measured spectrum counts from the sample's Fermi level, and so lies several eV lower, so it's the distances between the lines here, the substrate's included, that compare with one. A shift is this line less the other, so that a positive one is a higher binding energy. Its initial-state part is the change in the depth of the shell's Kohn–Sham level without a hole, and its final-state part is the rest, which is negative where the hole is better screened. Satellites, multiplets and vibrations are left out.", "method": "Plane-wave PAW DFT in VASP 6.6.1, in r²SCAN, HSE06 and PBEsol, all on that one structure, with a cutoff of 450 eV, real-space projectors, Gaussian smearing of 0.05 eV, the Γ point, and the Coulomb kernel cut off across the vacuum. The PAW files are O, Si_GW, H, Ga_d and C. Each energy is the difference of two self-consistent total energies, with and without the hole (ΔSCF). The hole is spherical and has no spin, and the rest of the core is frozen. The runs have no spin. The electron leaves the slab. Our own classical correction turns the thin slab, with a hole in every cell, into a thick solid with one hole. It treats the hole as a charge in a layered dielectric (after Komsa and Pasquarello, Phys. Rev. Lett. 110, 095505, 2013), whose permittivity is the slab's own answer to a field in r²SCAN. With a hole the bands' fillings are held, with few or no empty bands, so VASP's warnings of too few bands and of their order are expected. The energy is minimised until a step gains under 3 meV, or for at most 16 steps (twice, if those still gain over 30), in PBEsol from the ground state's orbitals, and then in each other functional from the last one's. That aims at the state which grows out of the ground state, though where the hole pulls an empty level down, electrons can drift into it. Charges are Bader's, from critic2, and count the hole's own. They're only a rough guide to a shift, since a hole makes its atom's basin swell, and the border between two atoms of one element moves easily. So a species' gain of Bader electrons overstates what the hole draws from the slab, most of all where its atom is bonded to the surface. A bond here is a distance within about 0.4 Å of the sum of two covalent radii.", "scale": "The calculation gives only differences, so each functional is made to match one measured line of each element, which no shift depends on: Ga 2p3/2 at 1116.4 eV from the Fermi level in gallium (as given by the X-Ray Data Booklet), with HSE06 made to match r²SCAN on GaMe3 gas instead; C 1s at 290.84 eV in CH4 gas (as given by Wang and Chong, 2025); Si 2p3/2 at 107.1 eV in SiH4 gas (our estimate from the 107.3 eV that Ozaki et al., 2016 give for Si 2p, which we take for the doublet's centre); O 1s at 539.9 eV in H2O gas (as given by Ozaki et al., 2016). ", "known_errors": "Our lab check was on OH, water and small molecules on oxides, half of them on TiO₂. r²SCAN missed 14 measured shifts between two lines of one element in one sample by 0.30 eV on average, or 11% of their mean size (HSE06 by 0.31 eV and PBEsol by 0.29 eV), and by 1.1 at most, and had the right sign in 14 of the 14 of 0.2 eV or more. It missed 4 distances between lines of unlike elements by 0.34 eV on average, or 0.16% (HSE06 by 0.26 eV and PBEsol by 0.53 eV), and by 0.5 at most. That met our own marks. It had no case like this one, with such a species on this sort of substrate, so these values' errors may be larger. The scale of Ga is set in a metallic crystal, and carries over to other materials less well. On such scales r²SCAN's binding energies of gases were off from measurements by -0.1 to +0.1 eV for Sn, -1.2 to -0.3 eV for Ti, -1.1 to -0.3 eV for Cr, +0.3 to +0.4 eV for Fe and +0.2 to +0.9 eV for Co (at most 0.3%), and no other element was tested. A distance between such a line and another element's has that error too, and shifts between like compounds should be surer. On the molecules by which we chose the PAW files, r²SCAN's shifts differed on average from those of all-electron PySCF, whose whole core relaxes, by 0.04 eV for Ga (2%; 4 molecules; 0.29 eV in the final-state part alone), 0.05 eV for C (1%; 10 molecules; 0.03 eV in the final-state part alone), 0.18 eV for Si (7%; 6 molecules; 0.11 eV in the final-state part alone) and 0.03 eV for O (2%; 8 molecules; 0.05 eV in the final-state part alone). In tests on a few insulators and semiconductors, a line moved by 0.03 eV on average and 0.16 at most with the holes twice as far apart, at the same coverage (21 holes, in PBEsol); by 0.03 eV on average and 0.10 at most with a thicker slab (9 holes, in PBEsol); by 0.01 eV on average and 0.08 at most with a finer k-mesh (15 holes, in PBEsol); by 0.03 eV on average and 0.13 at most with a cutoff of 600 eV and exact projectors (9 holes, in r²SCAN). Between our thin slabs of one compound, the distance of the substrate's own lines from each other varies by up to about 0.4 eV (0.7 in SrTiO₃). No shift of a surface species from a free molecule was checked against measurements, and such a one also has the error of the face's vacuum level. The lines are for this coverage, and include the field of the species in the other cells. In three PBEsol tests outside metals, a quarter of the coverage moved a line by 0.14 to 0.37 eV, or 14 to 27% of the species' change to the vacuum level. A line also depends on its structure: bonds 0.02 Å shorter moved one molecule's Hf 4f by 0.22 eV.", "substrate": {"about": "Its own lines are of a hole on one atom near the clean slab's middle, which is only 5 Å under its outermost atoms, moved by their initial-state shifts to the mean of that element's atoms there.", "binding_energy_eV": {"Si 2p3/2": {"r²SCAN": 108.81, "HSE06": 108.85, "PBEsol": 108.57}, "O 1s": {"r²SCAN": 538.17, "HSE06": 538.16, "PBEsol": 538.18}}, "standard_deviation_of_those_atoms'_levels_in_r²SCAN_eV": {"Si": 0.18, "O": 0.16}, "electronic_permittivity_in_the_slab's_middle_in_r²SCAN": 2.3, "change_of_the_vacuum_level_from_the_clean_face's_in_r²SCAN_eV": -0.62}, "lines": [{"line": "Ga 2p3/2", "atom": "Ga1", "which_is": "Ga in C4H10Ga, bonded to 2 C, and to O of the surface", "atoms_like_it_with_itself": 1, "bond_lengths_ang": {"C": [1.94, 1.96], "surface O": [1.83]}, "height_over_the_clean_face's_outermost_heavy_atom_ang": 0.2, "binding_energy_eV": {"r²SCAN": 1123.26, "HSE06": 1123.31, "PBEsol": 1123.11}, "shifts": [{"from": "free GaEt3's Ga bonded to 3 C", "eV": {"r²SCAN": 0.49, "HSE06": 0.55, "PBEsol": 0.45}, "initial-state_part_in_r²SCAN_eV": 0.91, "final-state_part_in_r²SCAN_eV": -0.42}], "in_r²SCAN": {"bader_charge_without_and_with_the_hole_e": [1.41, 1.69], "species'_gain_of_bader_electrons_with_the_hole": 0.19, "correction_for_the_hole's_images_already_included_eV": 2.36}}, {"line": "C 1s", "atom": "C2", "which_is": "C in C2H5, bonded to 2 H and C, and to Si of the surface", "atoms_like_it_with_itself": 1, "bond_lengths_ang": {"H": [1.09, 1.1], "C": [1.53], "surface Si": [1.85]}, "height_over_the_clean_face's_outermost_heavy_atom_ang": 0.2, "binding_energy_eV": {"r²SCAN": 290.32, "HSE06": 290.38, "PBEsol": 290.4}, "shifts": [{"from": "free GaEt3's C bonded to 2 H, C and Ga", "eV": {"r²SCAN": 0.84, "HSE06": 0.87, "PBEsol": 0.79}, "initial-state_part_in_r²SCAN_eV": 1.14, "final-state_part_in_r²SCAN_eV": -0.3}], "in_r²SCAN": {"bader_charge_without_and_with_the_hole_e": [-0.77, -1.39], "species'_gain_of_bader_electrons_with_the_hole": 0.19, "correction_for_the_hole's_images_already_included_eV": 2.32}}, {"line": "C 1s", "atom": "C3", "which_is": "C in C4H10Ga, bonded to 2 H, C and Ga", "atoms_like_it_with_itself": 2, "bond_lengths_ang": {"H": [1.09, 1.09], "C": [1.53], "Ga": [1.94]}, "height_over_the_clean_face's_outermost_heavy_atom_ang": 0.5, "binding_energy_eV": {"r²SCAN": 289.55, "HSE06": 289.59, "PBEsol": 289.64}, "shifts": [{"from": "free GaEt3's C bonded to 2 H, C and Ga", "eV": {"r²SCAN": 0.07, "HSE06": 0.07, "PBEsol": 0.04}, "initial-state_part_in_r²SCAN_eV": 0.78, "final-state_part_in_r²SCAN_eV": -0.71}], "in_r²SCAN": {"bader_charge_without_and_with_the_hole_e": [-0.36, -1.18], "species'_gain_of_bader_electrons_with_the_hole": 0.11, "range_of_the_like_atoms'_initial-state_shifts_from_this_one_eV": [0.0, 0.17], "correction_for_the_hole's_images_already_included_eV": 2.38}}, {"line": "C 1s", "atom": "C4", "which_is": "C in C2H5, bonded to 3 H and C", "atoms_like_it_with_itself": 1, "bond_lengths_ang": {"H": [1.09, 1.09, 1.09], "C": [1.53]}, "height_over_the_clean_face's_outermost_heavy_atom_ang": 1.1, "binding_energy_eV": {"r²SCAN": 290.87, "HSE06": 290.9, "PBEsol": 290.87}, "shifts": [{"from": "free GaEt3's C bonded to 3 H and C", "eV": {"r²SCAN": 0.55, "HSE06": 0.57, "PBEsol": 0.52}, "initial-state_part_in_r²SCAN_eV": 1.21, "final-state_part_in_r²SCAN_eV": -0.66}], "in_r²SCAN": {"bader_charge_without_and_with_the_hole_e": [0.07, -1.08], "species'_gain_of_bader_electrons_with_the_hole": 0.12, "correction_for_the_hole's_images_already_included_eV": 2.4}}, {"line": "C 1s", "atom": "C5", "which_is": "C in C4H10Ga, bonded to 3 H and C", "atoms_like_it_with_itself": 2, "bond_lengths_ang": {"H": [1.09, 1.09, 1.09], "C": [1.53]}, "height_over_the_clean_face's_outermost_heavy_atom_ang": 1.6, "binding_energy_eV": {"r²SCAN": 290.25, "HSE06": 290.26, "PBEsol": 290.24}, "shifts": [{"from": "free GaEt3's C bonded to 3 H and C", "eV": {"r²SCAN": -0.07, "HSE06": -0.07, "PBEsol": -0.1}, "initial-state_part_in_r²SCAN_eV": 0.57, "final-state_part_in_r²SCAN_eV": -0.64}], "in_r²SCAN": {"bader_charge_without_and_with_the_hole_e": [0.03, -1.11], "species'_gain_of_bader_electrons_with_the_hole": 0.09, "range_of_the_like_atoms'_initial-state_shifts_from_this_one_eV": [0.0, 0.16], "correction_for_the_hole's_images_already_included_eV": 2.47}}, {"line": "Si 2p3/2", "atom": "Si6", "which_is": "surface Si bonded to 3 O, and to C of the species", "atoms_like_it_with_itself": 1, "bond_lengths_ang": {"O": [1.63, 1.63, 1.65], "species C": [1.85]}, "height_over_the_clean_face's_outermost_heavy_atom_ang": -1.4, "binding_energy_eV": {"r²SCAN": 108.17, "HSE06": 108.22, "PBEsol": 108.0}, "shifts": [{"from": "the substrate's own line", "eV": {"r²SCAN": -0.64, "HSE06": -0.63, "PBEsol": -0.57}, "initial-state_part_in_r²SCAN_eV": -0.51, "final-state_part_in_r²SCAN_eV": -0.13}], "in_r²SCAN": {"bader_charge_without_and_with_the_hole_e": [3.12, 3.0], "correction_for_the_hole's_images_already_included_eV": 2.22}}, {"line": "O 1s", "atom": "O7", "which_is": "surface O bonded to Si, and to Ga of the species", "atoms_like_it_with_itself": 1, "bond_lengths_ang": {"Si": [1.59], "species Ga": [1.83]}, "height_over_the_clean_face's_outermost_heavy_atom_ang": -0.8, "binding_energy_eV": {"r²SCAN": 536.45, "HSE06": 536.41, "PBEsol": 536.53}, "shifts": [{"from": "the substrate's own line", "eV": {"r²SCAN": -1.71, "HSE06": -1.75, "PBEsol": -1.65}, "initial-state_part_in_r²SCAN_eV": -1.15, "final-state_part_in_r²SCAN_eV": -0.56}], "in_r²SCAN": {"bader_charge_without_and_with_the_hole_e": [-1.48, -0.84], "correction_for_the_hole's_images_already_included_eV": 2.27}}], "agreement_of_the_functionals": {"shifts_whose_sign_they_agree_on": 5, "shifts_whose_sign_they_disagree_on": 0, "other_shifts_within_0.1_eV_of_zero_in_one_or_more": 2, "their_mean_span": "0.06 eV, or 10% of the shifts' mean size"}, "clean_face's_top_atoms'_binding_energies_in_r²SCAN_eV": ["O bonded to H and Si, 0.3 Å deep: 538.64", "Si bonded to 4 O, 1.1 Å deep: 109.34", "O bonded to 2 Si, 1.6 Å deep: 537.91"], "structure": {"about": "In Å, with z along the outward normal. The atoms with lines are numbered, and the rest of the species and the slab's nearest atoms follow.", "cell_ang": [[12.048, 0.0, 0.0], [-0.184, 12.041, 0.0], [0.0, 0.0, 23.0]], "atoms": ["Ga1 0.00 0.00 0.00", "C2 3.69 3.68 -0.06", "C3 1.91 -0.31 0.23", "C4 3.14 4.80 0.83", "C5 2.28 -1.21 1.40", "Si6 2.79 3.50 -1.66", "O7 -0.22 1.49 -1.04", "H 3.36 -1.38 1.46", "H 1.97 -0.78 2.36", "H 1.80 -2.19 1.32", "H 2.27 -0.72 -0.71", "H 2.38 0.68 0.32", "C -2.30 0.31 1.77", "C -1.65 -0.68 0.80", "H -2.55 1.25 1.28", "H -3.23 -0.09 2.19", "H -1.65 0.53 2.62", "H -1.41 -1.61 1.32", "H -2.35 -0.93 -0.01", "H 2.96 5.72 0.27", "H 2.17 4.52 1.25", "H 3.81 5.03 1.66", "H 3.67 2.73 0.48", "H 4.74 3.85 -0.30", "Si -1.40 2.36 -1.65", "O 3.39 4.56 -2.75", "O 1.26 4.03 -1.47", "O 3.00 1.98 -2.26", "H 4.68 -5.24 -0.45", "H -0.88 -3.20 -0.43", "O -2.85 1.72 -1.20", "O -1.24 3.95 -1.13", "O 4.70 -1.79 -0.87", "O 0.05 -3.00 -0.53", "O -1.40 2.27 -3.32", "O 4.94 -4.31 -0.44", "O 2.48 -3.57 -1.11", "O 0.38 6.48 -1.00", "Si 3.08 5.01 -4.26", "Si 4.02 1.24 -3.29", "O -5.00 -0.01 -1.28", "Si 4.07 -3.26 -1.32", "O 0.70 0.82 -4.01", "Si -0.04 4.98 -1.59", "Si -3.91 0.91 -2.12", "O 5.00 2.38 -3.86", "O -3.09 -0.08 -3.12", "O 0.66 3.45 -4.22"]}, "run_times": ["the ground state of a slab in VASP, in PBEsol and then r²SCAN and then HSE06, with its answer to a field (117 atoms): 977 s on 16 vCPUs (Intel Xeon).", "a core hole of a slab in VASP, in PBEsol and then r²SCAN and then HSE06, 7 runs (117 atoms): 404 to 704 s each on 16 vCPUs (AMD EPYC, Intel Xeon)."]}